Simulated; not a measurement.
{"series": "S on As in BAs", "what_changes": "the dopant's concentration, and with it the shape of its ordered array", "about": "These values are gathered from the members' own records, and the series may have further members that aren't given here. A pair of members is compared in the methods that have both. The methods disagree on it if two put it in opposite orders, each by more than any stated margin, and it's otherwise too close to tell if one is within that margin. Signs are counted likewise. A percentage is null where the mean size is within the margin. Agreement between methods doesn't show that they're right.", "quantities": [{"quantity": "free electrons for each dopant, with holes negative", "methods_and_checks": ["Plane-wave PAW calculations in VASP 6.6.1 (our patched build) of ordered supercells with the undoped lattice, on r²SCAN's structures (with rVV10 in a layered host), with no spin–orbit coupling. Our own script unfolds their bands onto the host's."], "members": [{"member": "1.56% of the As sites (5.7×10²⁰ cm⁻³)", "HSE06": 1.0, "r²SCAN": 1.0, "TASK": 1.0, "LAK": 1.0}, {"member": "3.12% of the As sites (1.1×10²¹ cm⁻³)", "HSE06": 1.0, "r²SCAN": 1.0, "TASK": 1.0, "LAK": 1.0}, {"member": "6.25% of the As sites (2.3×10²¹ cm⁻³)", "note": "In HSE06, r²SCAN, TASK and LAK its effect on the Fermi level is uncertain.", "HSE06": 1.0, "r²SCAN": 1.0, "TASK": 1.0, "LAK": 1.0}], "agreement": {"margin": 0.15, "all methods": {"on_each_member's_sign": {"agree": 3, "disagree": 0}, "on_each_pair's_order": {"agree": 0, "disagree": 0, "too_close_to_tell": 3}}, "r²SCAN against HSE06": {"on_each_member's_sign": {"agree": 3, "disagree": 0}, "on_each_pair's_order": {"agree": 0, "disagree": 0, "too_close_to_tell": 3}, "mean_difference": 0.0, "mean_absolute_difference_as_percent_of_the_mean_size": 0.0, "mean_absolute_difference_in_changes_between_members_as_percent_of_their_mean_size": null}, "TASK against HSE06": {"on_each_member's_sign": {"agree": 3, "disagree": 0}, "on_each_pair's_order": {"agree": 0, "disagree": 0, "too_close_to_tell": 3}, "mean_difference": 0.0, "mean_absolute_difference_as_percent_of_the_mean_size": 0.0, "mean_absolute_difference_in_changes_between_members_as_percent_of_their_mean_size": null}, "LAK against HSE06": {"on_each_member's_sign": {"agree": 3, "disagree": 0}, "on_each_pair's_order": {"agree": 0, "disagree": 0, "too_close_to_tell": 3}, "mean_difference": 0.0, "mean_absolute_difference_as_percent_of_the_mean_size": 0.0, "mean_absolute_difference_in_changes_between_members_as_percent_of_their_mean_size": null}}}, {"quantity": "the change in the gap between the host's band edges, at the undoped lattice, in eV", "methods_and_checks": ["Plane-wave PAW calculations in VASP 6.6.1 (our patched build) of ordered supercells with the undoped lattice, on r²SCAN's structures (with rVV10 in a layered host), with no spin–orbit coupling. Our own script unfolds their bands onto the host's. None of these functionals has the carriers' dynamical screening, which narrows a real doped crystal's gap, and only the hybrid has part of their exchange. The gap's narrowing by carriers missed our check: for Si in β-Ga₂O₃ and Zn in GaAs, HSE06 gave only about 12% of that inferred from measurements, and the meta-GGAs about 5%. For 11 isovalent dopants in tetrahedral hosts and In₂O₃, HSE06's change of gap, with the lattice free, always had the measured sign, and a median error of 0.02 eV, or 18% (15 to 34% in the meta-GGAs). It missed our check on the differences between one host's dopants. The array's shape matters. For 147 dopants in two shapes of cell, scaled to one concentration, r²SCAN's change of gap differed by a median of 0.012 eV (28% of it), and for one in ten by over 0.04 eV, or more than its own size. The edges are the host's own, at Γ and at 0.80 of the way from Γ to X, and each is the mean of any states that the dopant splits, at one k-point of the cell. Its own states, a split-off one or another valley may lie further into the gap."], "members": [{"member": "1.56% of the As sites (5.7×10²⁰ cm⁻³)", "HSE06": -0.04, "r²SCAN": -0.029, "TASK": -0.034, "LAK": -0.036}, {"member": "3.12% of the As sites (1.1×10²¹ cm⁻³)", "HSE06": -0.03, "r²SCAN": -0.021, "TASK": -0.029, "LAK": -0.029}, {"member": "6.25% of the As sites (2.3×10²¹ cm⁻³)", "note": "In HSE06, r²SCAN, TASK and LAK its effect on the Fermi level is uncertain.", "HSE06": -0.028, "r²SCAN": 0.003, "TASK": -0.01, "LAK": -0.007}], "agreement": {"margin": 0.01, "all methods": {"on_each_member's_sign": {"agree": 2, "disagree": 0, "too_close_to_tell": 1}, "on_each_pair's_order": {"agree": 1, "disagree": 0, "too_close_to_tell": 2}}, "r²SCAN against HSE06": {"on_each_member's_sign": {"agree": 2, "disagree": 0, "too_close_to_tell": 1}, "on_each_pair's_order": {"agree": 1, "disagree": 0, "too_close_to_tell": 2}, "mean_difference": 0.017, "mean_absolute_difference_as_percent_of_the_mean_size": 52.0, "mean_absolute_difference_in_changes_between_members_as_percent_of_their_mean_size": null}, "TASK against HSE06": {"on_each_member's_sign": {"agree": 2, "disagree": 0, "too_close_to_tell": 1}, "on_each_pair's_order": {"agree": 1, "disagree": 0, "too_close_to_tell": 2}, "mean_difference": 0.00833, "mean_absolute_difference_as_percent_of_the_mean_size": 25.5, "mean_absolute_difference_in_changes_between_members_as_percent_of_their_mean_size": null}, "LAK against HSE06": {"on_each_member's_sign": {"agree": 2, "disagree": 0, "too_close_to_tell": 1}, "on_each_pair's_order": {"agree": 1, "disagree": 0, "too_close_to_tell": 2}, "mean_difference": 0.00867, "mean_absolute_difference_as_percent_of_the_mean_size": 26.5, "mean_absolute_difference_in_changes_between_members_as_percent_of_their_mean_size": null}}}, {"quantity": "the change in the gap once the lattice is free, in eV", "methods_and_checks": ["Plane-wave PAW calculations in VASP 6.6.1 (our patched build) of ordered supercells with the undoped lattice, on r²SCAN's structures (with rVV10 in a layered host), with no spin–orbit coupling. Our own script unfolds their bands onto the host's. None of these functionals has the carriers' dynamical screening, which narrows a real doped crystal's gap, and only the hybrid has part of their exchange. The gap's narrowing by carriers missed our check: for Si in β-Ga₂O₃ and Zn in GaAs, HSE06 gave only about 12% of that inferred from measurements, and the meta-GGAs about 5%. For 11 isovalent dopants in tetrahedral hosts and In₂O₃, HSE06's change of gap, with the lattice free, always had the measured sign, and a median error of 0.02 eV, or 18% (15 to 34% in the meta-GGAs). It missed our check on the differences between one host's dopants. The array's shape matters. For 147 dopants in two shapes of cell, scaled to one concentration, r²SCAN's change of gap differed by a median of 0.012 eV (28% of it), and for one in ten by over 0.04 eV, or more than its own size. The edges are the host's own, at Γ and at 0.80 of the way from Γ to X, and each is the mean of any states that the dopant splits, at one k-point of the cell. Its own states, a split-off one or another valley may lie further into the gap. To that is added the undoped host's change of gap, in r²SCAN, under the strain that would free the doped cell."], "members": [{"member": "1.56% of the As sites (5.7×10²⁰ cm⁻³)", "HSE06": -0.042, "r²SCAN": -0.032, "TASK": -0.037, "LAK": -0.038}, {"member": "3.12% of the As sites (1.1×10²¹ cm⁻³)", "HSE06": -0.035, "r²SCAN": -0.026, "TASK": -0.034, "LAK": -0.034}, {"member": "6.25% of the As sites (2.3×10²¹ cm⁻³)", "note": "In HSE06, r²SCAN, TASK and LAK its effect on the Fermi level is uncertain.", "HSE06": -0.038, "r²SCAN": -0.007, "TASK": -0.02, "LAK": -0.017}], "agreement": {"margin": 0.01, "all methods": {"on_each_member's_sign": {"agree": 2, "disagree": 0, "too_close_to_tell": 1}, "on_each_pair's_order": {"agree": 0, "disagree": 0, "too_close_to_tell": 3}}, "r²SCAN against HSE06": {"on_each_member's_sign": {"agree": 2, "disagree": 0, "too_close_to_tell": 1}, "on_each_pair's_order": {"agree": 0, "disagree": 0, "too_close_to_tell": 3}, "mean_difference": 0.0167, "mean_absolute_difference_as_percent_of_the_mean_size": 43.5, "mean_absolute_difference_in_changes_between_members_as_percent_of_their_mean_size": null}, "TASK against HSE06": {"on_each_member's_sign": {"agree": 3, "disagree": 0}, "on_each_pair's_order": {"agree": 0, "disagree": 0, "too_close_to_tell": 3}, "mean_difference": 0.008, "mean_absolute_difference_as_percent_of_the_mean_size": 20.9, "mean_absolute_difference_in_changes_between_members_as_percent_of_their_mean_size": null}, "LAK against HSE06": {"on_each_member's_sign": {"agree": 3, "disagree": 0}, "on_each_pair's_order": {"agree": 0, "disagree": 0, "too_close_to_tell": 3}, "mean_difference": 0.00867, "mean_absolute_difference_as_percent_of_the_mean_size": 22.6, "mean_absolute_difference_in_changes_between_members_as_percent_of_their_mean_size": null}}}, {"quantity": "the Fermi level's depth into the conduction band, in eV", "methods_and_checks": ["Plane-wave PAW calculations in VASP 6.6.1 (our patched build) of ordered supercells with the undoped lattice, on r²SCAN's structures (with rVV10 in a layered host), with no spin–orbit coupling. Our own script unfolds their bands onto the host's. The rise of the absorption edge, or of the Fermi level over the valence edge, missed our check: for 10 donors in oxides and GaN, HSE06's was always above the measured one, by a median of 0.24 eV, or 82%, and the meta-GGAs' by 0.23 to 0.29 eV. It had the right order in 39 of the 41 pairs of one lab's samples that differ by over 0.05 eV. Between two shapes of cell, for 120 donors and acceptors in r²SCAN, the dopant's effect on the Fermi level differed by a median of 0.006 eV (2% of its depth), and for one in ten by over 0.04 eV (9%). Its effect on the mass differed by under 4% of the mass for nine in ten."], "members": [{"member": "1.56% of the As sites (5.7×10²⁰ cm⁻³)", "HSE06": 0.189, "r²SCAN": 0.181, "TASK": 0.185, "LAK": 0.171}, {"member": "3.12% of the As sites (1.1×10²¹ cm⁻³)", "HSE06": 0.289, "r²SCAN": 0.281, "TASK": 0.293, "LAK": 0.271}, {"member": "6.25% of the As sites (2.3×10²¹ cm⁻³)", "note": "In HSE06, r²SCAN, TASK and LAK its effect on the Fermi level is uncertain.", "HSE06": 0.434, "r²SCAN": 0.416, "TASK": 0.441, "LAK": 0.408}], "agreement": {"margin": 0.03, "all methods": {"on_each_member's_sign": {"agree": 3, "disagree": 0}, "on_each_pair's_order": {"agree": 3, "disagree": 0}}, "r²SCAN against HSE06": {"on_each_member's_sign": {"agree": 3, "disagree": 0}, "on_each_pair's_order": {"agree": 3, "disagree": 0}, "mean_difference": -0.0113, "mean_absolute_difference_as_percent_of_the_mean_size": 3.7, "mean_absolute_difference_in_changes_between_members_as_percent_of_their_mean_size": 4.1}, "TASK against HSE06": {"on_each_member's_sign": {"agree": 3, "disagree": 0}, "on_each_pair's_order": {"agree": 3, "disagree": 0}, "mean_difference": 0.00233, "mean_absolute_difference_as_percent_of_the_mean_size": 1.6, "mean_absolute_difference_in_changes_between_members_as_percent_of_their_mean_size": 4.5}, "LAK against HSE06": {"on_each_member's_sign": {"agree": 3, "disagree": 0}, "on_each_pair's_order": {"agree": 3, "disagree": 0}, "mean_difference": -0.0207, "mean_absolute_difference_as_percent_of_the_mean_size": 6.8, "mean_absolute_difference_in_changes_between_members_as_percent_of_their_mean_size": 3.3}}}, {"quantity": "the electrons' optical mass, in free electron masses", "methods_and_checks": ["Plane-wave PAW calculations in VASP 6.6.1 (our patched build) of ordered supercells with the undoped lattice, on r²SCAN's structures (with rVV10 in a layered host), with no spin–orbit coupling. Our own script unfolds their bands onto the host's. The masses missed our check against measured plasma energies: for 10 pairs of host and dopant, HSE06's median error was 32%, and the meta-GGAs' 19 to 34%. In HSE06, Mo in In₂O₃ got no mass, and counts as a miss. P in Ge was within 1%, Sn in In₂O₃ about 10% too light, C in GaAs 45% too heavy, and Nb in SrTiO₃ 65% too light. Two labs' masses for Al in ZnO themselves differ by a factor of 1.8. Between two shapes of cell, for 120 donors and acceptors in r²SCAN, the dopant's effect on the Fermi level differed by a median of 0.006 eV (2% of its depth), and for one in ten by over 0.04 eV (9%). Its effect on the mass differed by under 4% of the mass for nine in ten."], "members": [{"member": "1.56% of the As sites (5.7×10²⁰ cm⁻³)", "HSE06": 0.336, "r²SCAN": 0.346, "TASK": 0.328, "LAK": 0.358}, {"member": "3.12% of the As sites (1.1×10²¹ cm⁻³)", "HSE06": 0.384, "r²SCAN": 0.396, "TASK": 0.37, "LAK": 0.406}, {"member": "6.25% of the As sites (2.3×10²¹ cm⁻³)", "note": "In HSE06, r²SCAN, TASK and LAK its effect on the Fermi level is uncertain.", "HSE06": 0.397, "r²SCAN": 0.417, "TASK": 0.398, "LAK": 0.435}], "agreement": {"margin": 0.03, "all methods": {"on_each_member's_sign": {"agree": 3, "disagree": 0}, "on_each_pair's_order": {"agree": 2, "disagree": 0, "too_close_to_tell": 1}}, "r²SCAN against HSE06": {"on_each_member's_sign": {"agree": 3, "disagree": 0}, "on_each_pair's_order": {"agree": 2, "disagree": 0, "too_close_to_tell": 1}, "mean_difference": 0.014, "mean_absolute_difference_as_percent_of_the_mean_size": 3.8, "mean_absolute_difference_in_changes_between_members_as_percent_of_their_mean_size": 16.4}, "TASK against HSE06": {"on_each_member's_sign": {"agree": 3, "disagree": 0}, "on_each_pair's_order": {"agree": 2, "disagree": 0, "too_close_to_tell": 1}, "mean_difference": -0.007, "mean_absolute_difference_as_percent_of_the_mean_size": 2.1, "mean_absolute_difference_in_changes_between_members_as_percent_of_their_mean_size": 24.6}, "LAK against HSE06": {"on_each_member's_sign": {"agree": 3, "disagree": 0}, "on_each_pair's_order": {"agree": 2, "disagree": 0, "too_close_to_tell": 1}, "mean_difference": 0.0273, "mean_absolute_difference_as_percent_of_the_mean_size": 7.3, "mean_absolute_difference_in_changes_between_members_as_percent_of_their_mean_size": 26.2}}}, {"quantity": "the electrons' optical mass over that of the undoped host's rigid bands with as many, less one, in %", "methods_and_checks": ["Plane-wave PAW calculations in VASP 6.6.1 (our patched build) of ordered supercells with the undoped lattice, on r²SCAN's structures (with rVV10 in a layered host), with no spin–orbit coupling. Our own script unfolds their bands onto the host's. Between two shapes of cell, for 120 donors and acceptors in r²SCAN, the dopant's effect on the Fermi level differed by a median of 0.006 eV (2% of its depth), and for one in ten by over 0.04 eV (9%). Its effect on the mass differed by under 4% of the mass for nine in ten."], "members": [{"member": "1.56% of the As sites (5.7×10²⁰ cm⁻³)", "HSE06": 4.0, "r²SCAN": 6.0, "TASK": 6.0, "LAK": 7.0}, {"member": "3.12% of the As sites (1.1×10²¹ cm⁻³)", "HSE06": 5.0, "r²SCAN": 7.0, "TASK": 7.0, "LAK": 8.0}, {"member": "6.25% of the As sites (2.3×10²¹ cm⁻³)", "note": "In HSE06, r²SCAN, TASK and LAK its effect on the Fermi level is uncertain.", "HSE06": 2.0, "r²SCAN": 4.0, "TASK": 3.0, "LAK": 4.0}], "agreement": {"margin": 8.0, "all methods": {"on_each_member's_sign": {"agree": 0, "disagree": 0, "too_close_to_tell": 3}, "on_each_pair's_order": {"agree": 0, "disagree": 0, "too_close_to_tell": 3}}, "r²SCAN against HSE06": {"on_each_member's_sign": {"agree": 0, "disagree": 0, "too_close_to_tell": 3}, "on_each_pair's_order": {"agree": 0, "disagree": 0, "too_close_to_tell": 3}, "mean_difference": 2.0, "mean_absolute_difference_as_percent_of_the_mean_size": null, "mean_absolute_difference_in_changes_between_members_as_percent_of_their_mean_size": null}, "TASK against HSE06": {"on_each_member's_sign": {"agree": 0, "disagree": 0, "too_close_to_tell": 3}, "on_each_pair's_order": {"agree": 0, "disagree": 0, "too_close_to_tell": 3}, "mean_difference": 1.67, "mean_absolute_difference_as_percent_of_the_mean_size": null, "mean_absolute_difference_in_changes_between_members_as_percent_of_their_mean_size": null}, "LAK against HSE06": {"on_each_member's_sign": {"agree": 0, "disagree": 0, "too_close_to_tell": 3}, "on_each_pair's_order": {"agree": 0, "disagree": 0, "too_close_to_tell": 3}, "mean_difference": 2.67, "mean_absolute_difference_as_percent_of_the_mean_size": null, "mean_absolute_difference_in_changes_between_members_as_percent_of_their_mean_size": null}}}, {"quantity": "the lattice's mean linear strain over the dopants' density, in Å³", "methods_and_checks": ["r²SCAN in VASP 6.6.1 (our patched build): the stress of an ordered supercell, relaxed at the undoped lattice, over the host's stiffness. Against measured lattices, for 17 dopants in Si, Ge, diamond, GaAs, GaSb and two oxides, the median error in the strain over the dopants' density was 0.25 Å³, or 9%, with every sign right, which passed our check. In those oxides, Nb's in SrTiO₃ was 1% too large, and Sn's in In₂O₃ 37% too small. It has no layered host."], "members": [{"member": "1.56% of the As sites (5.7×10²⁰ cm⁻³)", "r²SCAN": -1.34}, {"member": "3.12% of the As sites (1.1×10²¹ cm⁻³)", "r²SCAN": -1.36}, {"member": "6.25% of the As sites (2.3×10²¹ cm⁻³)", "note": "In HSE06, r²SCAN, TASK and LAK its effect on the Fermi level is uncertain.", "r²SCAN": -1.35}]}]}